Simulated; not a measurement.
{"formula": "TiNbPtAl", "space_group": "Pmmm", "property": "relaxed structure and formation energy", "method": {"name": "r²SCAN", "program": "dft", "known_error": "On alloys and other crystals with few anions or none in our tests, it missed measured formation enthalpies by 0.05 eV per atom and volumes by 1.5% on average. Its competing phases and elements may have used any of our builds. Put on one zero, their energies agreed within 0.13 meV per atom in nine of ten, but about one magnetic run in fifty ended in another state."}, "notes": ["A learned potential took the relaxation's first steps, and DFT finished it. No distortion of lower symmetry was looked for, except any that an order of spins or orbitals brings, so the crystal may be unstable against one.", "The values with spin–orbit coupling rest on a further run, with no atom moved. All the others leave it out.", "The hull is built from a list of measured and predicted phases of these elements, in the same method. Most of those were relaxed by a learned potential and then loosely by DFT, which in a few left the potential's cell as it was.", "In our tests the cohesive energies of 22 transition metals missed by 0.4 eV per atom on average, and a compound carries its elements' errors in proportion.", "The states at the Fermi level are averaged over about 0.1 eV.", "Our list of phases has no other structure of this formula, so none was compared."], "values": {"formation_energy_eV_per_atom": -0.684, "energy_above_hull_meV_per_atom": 95, "cohesive_energy_eV_per_atom": 5.78, "band_gap_eV": 0.0, "states_at_fermi_level_per_eV_per_atom": 0.64, "unenhanced_sommerfeld_coefficient_mJ_per_K2_per_mol_of_atoms": 1.5, "density_g_per_cm3": 9.49, "volume_Å3_per_atom": 15.87, "magnetic_order": "none", "formation_energy_with_spin_orbit_eV_per_atom": -0.686, "band_gap_with_spin_orbit_eV": 0.0, "states_at_fermi_level_with_spin_orbit_per_eV_per_atom": 0.65, "dimensions_of_bonding": 3, "is_polar": false, "nearest_neighbours_Å": {"Pt–Al": 2.76, "Ti–Nb": 2.76}, "neighbours": {"Ti": "4 Nb at 2.76 Å, 4 Pt at 2.80 Å and 4 Al at 2.92 Å [cuboctahedron]", "Nb": "4 Ti at 2.76 Å, 4 Al at 2.80 Å and 4 Pt at 2.92 Å [cuboctahedron]", "Pt": "4 Al at 2.76 Å, 4 Ti at 2.80 Å and 4 Nb at 2.92 Å [cuboctahedron]", "Al": "4 Pt at 2.76 Å, 4 Nb at 2.80 Å and 4 Ti at 2.92 Å [cuboctahedron]"}, "shortest_distances_of_other_pairs_Å": {"Ti–Ti": 3.73, "Nb–Nb": 3.73, "Pt–Pt": 3.73, "Al–Al": 3.73}, "lowest_mixture_of_other_formulas": [{"formula": "Ti3Nb3Pt2", "space_group": "R32", "share_of_atoms": 0.4, "formation_energy_eV_per_atom": -0.625, "structure_is_from": "OQMD"}, {"formula": "Nb2PtAl3", "space_group": "P6_3/mmc", "share_of_atoms": 0.3, "formation_energy_eV_per_atom": -0.77, "structure_is_from": "OQMD"}, {"formula": "TiPtAl", "space_group": "P-62c", "share_of_atoms": 0.3, "formation_energy_eV_per_atom": -0.994, "structure_is_by_analogy": true}], "energy_above_that_mixture_meV_per_atom": 95}, "structure": {"cell": {"a": 3.728, "b": 4.073, "c": 4.181}, "sites": [["Ti", "1a", 0, 0, 0], ["Nb", "1f", 0.5, 0.5, 0], ["Pt", "1d", 0.5, 0, 0.5], ["Al", "1g", 0, 0.5, 0.5]], "relaxed_in": "r²SCAN", "before_relaxation": {"source": "a calculated one from the Alexandria database", "space_group": "Pmmm", "cell": {"a": 3.678, "b": 4.104, "c": 4.256}, "sites": [["Ti", "1a", 0, 0, 0], ["Nb", "1f", 0.5, 0.5, 0], ["Pt", "1d", 0.5, 0, 0.5], ["Al", "1g", 0, 0.5, 0.5]]}}, "notes_on_the_results": {"notes": ["The formation energy is relative to ω-Ti (lower in r²SCAN than its usual form), bcc Nb, fcc Pt and fcc Al.", "No lower state came from starting with parallel or opposed spins."]}, "run_times": {"relaxation_and_ground_state": ["The learned potential PET-MAD, first guess at the structure, which DFT may not use (4 atoms): 16 s on 4 vCPUs (AMD EPYC).", "r²SCAN single point, 12 runs: from 6 s (4 atoms, 490 k-points, light settings) to 19 s (8 atoms, 280 k-points, spin-polarised, light settings) on 4 vCPUs (AMD EPYC), summing to 2.0 min.", "r²SCAN relaxation (4 atoms, 588 k-points, 8 steps): 17 s on 4 vCPUs (AMD EPYC).", "r²SCAN relaxation (4 atoms, 3,168 k-points, 6 steps): 19 s on 16 vCPUs (AMD EPYC).", "r²SCAN single point with band energies (4 atoms, 672 k-points, bands at 524 k-points): 15 s on 4 vCPUs (AMD EPYC).", "r²SCAN single point with density of states (4 atoms, 2,304 k-points): 19 s on 4 vCPUs (AMD EPYC).", "r²SCAN+SOC single point with density of states (4 atoms, 2,304 k-points): 20 s on 16 vCPUs (AMD EPYC).", "Together these used 23 vCPU-minutes."]}}